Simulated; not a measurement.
{"formula": "NiAs2O6", "space_group": "P-31m", "property": "Bader charges", "method": {"name": "r²SCAN+U (U = 2.4 eV on Ni), with Bader's analysis of the density", "program": "our DFT code", "known_error": "In our tests on over 100 crystals, our DFT code's and VASP's mean charges of an element differed by 0.01 e in the median, and by about 0.3 e at most, in perchlorates, where our DFT code's match a calculation with all the electrons."}, "notes": ["A Bader charge is not an oxidation state: in a salt it's usually smaller, and in an alloy it also counts how the atoms share the space.", "Our own script averages the atoms' charges, and gives any maximum of the density on a bond between two like atoms of a non-metal or metalloid to those atoms.", "The remaining notes are on the crystal's structure and ground state.", "In our tests on oxides of divalent Mn or Ni, the gap in r²SCAN with a U was mostly too narrow, by up to 1.8 eV.", "r²SCAN+U can choose the wrong magnetic order, or give one to a crystal that really has none."], "structure": {"cell": {"a": 4.774, "c": 4.449}, "sites": [["Ni", "1a", 0, 0, 0], ["As", "2d", "1/3", "2/3", 0.5], ["O", "6k", 0.3621, 0, 0.2737]], "relaxed_in": "r²SCAN+U (U = 2.4 eV on Ni)", "starting_structure": "a calculated one from the Materials Project"}, "values": {"mean_charges_e": {"Ni": 1.45, "As": 2.9, "O": -1.21}, "mean_basin_volumes_Å3": {"Ni": 9.2, "As": 5.7, "O": 11.2}}, "ground_state": {"method": "r²SCAN+U", "program": "our DFT code", "energy_above_hull_meV_per_atom": 0, "magnetic_order": "antiferromagnetic"}, "run_times": {"this_property": ["Our DFT code, r²SCAN+U single point with Bader charges (18 atoms, 320 k-points, spin-polarised): 10 s on 16 vCPUs (AMD EPYC)."]}}